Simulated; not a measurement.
{"formula": "NbPd2Au", "space_group": "Pmmn", "property": "orbital make-up of the electronic states", "method": {"name": "r²SCAN, with Löwdin's projections of the states", "program": "our DFT code", "known_error": "In our tests on 61 crystals, our DFT code and VASP agreed within 0.05 eV on a centre and 1 point on a share nine times in ten, but another choice of orbitals often changes a share by 10 to 60% of itself, and typically moves a centre by 0.1 eV, or by 0.3 for an early metal's d and 0.7 for a metal's p."}, "notes": ["Our DFT code projects the states on free atoms' orbitals, made orthogonal by Löwdin's method, and our own script averages over energy, so counts and shares are approximate.", "A shell's centre is the mean energy of the middle 80% of its filled states, over all its element's atoms, and its marks are the means around their 10% and 90% points. Its count includes its share of the bonds, so a formally empty shell has one too.", "Energies are from the Fermi level, and states are counted down to −12 eV, or −17 for Nb 4d. A shell may have gaps between its marks, so its centre is a mean and needn't be a level. Weight in a distant band can pull a mark far out, and the centre too.", "Densities of states are of both spins, and are converged to about 5%, except beside narrow peaks and in dips. Those at the Fermi level are averaged over about 0.1 eV, so beside a steep edge they take in its tail.", "The rest of the states lies in shells that aren't named, such as most elements' outer s, or in no orbital, as between the atoms. Most metals' empty p shells aren't projected on, so their neighbours' counts and shares take in part of that weight.", "These states are calculated without spin–orbit coupling, which would split Au 5d."], "values": {"filled_shells": {"Nb 4d": {"electrons_per_atom": 4.1, "centre_eV": -2.91, "lower_mark_eV": -6.3, "upper_mark_eV": -0.4}, "Pd 4d": {"electrons_per_atom": 9.2, "centre_eV": -3.43, "lower_mark_eV": -5.7, "upper_mark_eV": -1.8}, "Au 5d": {"electrons_per_atom": 9.5, "centre_eV": -5.38, "lower_mark_eV": -6.5, "upper_mark_eV": -2.7}}, "states_at_the_fermi_level_per_eV_per_atom": 0.61, "mean_states_per_eV_per_atom_in_ranges_from_the_fermi_level": {"−1.5 to 0 eV": 0.52, "−0.3 to 0 eV": 0.49, "0 to 0.3 eV": 0.65, "0 to 1.5 eV": 0.89}, "shares_at_the_fermi_level_percent": {"Nb 4d": 59, "Pd 4d": 23, "Au 5d": 4, "the rest": 14}, "states_at_the_fermi_level_per_eV_per_atom_of_its_element": {"Nb 4d": 1.43, "Pd 4d": 0.27, "Au 5d": 0.11}}, "structure": {"origin_choice": 2, "cell": {"a": 4.699, "b": 5.574, "c": 4.862}, "sites": [["Nb", "2a", 0.25, 0.25, 0.1635], ["Pd", "4e", 0.25, 0.5009, 0.6652], ["Au", "2b", 0.25, 0.75, 0.1614]], "relaxed_in": "r²SCAN", "starting_structure": "a calculated one from the Alexandria database"}, "ground_state": {"method": "r²SCAN", "program": "our DFT code", "energy_above_hull_meV_per_atom": 15, "magnetic_order": "none"}, "notes_on_the_results": {"notes": ["Within 1.5 eV of the Fermi level the density of states, per eV and atom and averaged over about 0.1 eV, is highest (1.67) at +1.35 eV. Within 1.5 eV of the Fermi level it is lowest (0.43) at +0.75 eV."]}, "run_times": {"this_property": ["Our DFT code, r²SCAN single point with density of states (8 atoms, 392 k-points, 2,352-point k-mesh for the density of states): 33 s on 16 vCPUs (Intel Xeon)."]}}